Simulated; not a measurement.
{"formula": "SrTa2Nb2O6", "space_group": "P4/mmm", "property": "band gap", "method": {"name": "HSE06, without phonons or spin–orbit coupling, but for the values that name the coupling", "program": "dft", "known_error": "In our tests HSE06 closed several narrow gaps, of up to 0.3 eV, and an optical one of 0.75 eV. A zero can also be false where the real crystal has a lower symmetry."}, "notes": ["The calculation keeps the crystal's symmetry, so it could miss a gap that needs orbitals or charges to order, or atoms to pair."], "values": {"band_gap_eV": 0.0, "band_gap_with_spin_orbit_eV": 0.0}, "structure": {"cell": {"a": 4.161, "c": 8.077}, "sites": [["Sr", "1a", 0, 0, 0], ["Ta", "2h", 0.5, 0.5, 0.2514], ["Nb", "2e", 0, 0.5, 0.5], ["O", "1b", 0, 0, 0.5], ["O", "1c", 0.5, 0.5, 0], ["O", "4i", 0, 0.5, 0.2332]], "relaxed_in": "r²SCAN", "starting_structure": "a calculated one, made by putting other elements into a structure from the Materials Project or the Crystallography Open Database and relaxing it with the learned potential PET-OMat"}, "ground_state": {"method": "r²SCAN", "program": "dft", "energy_above_hull_meV_per_atom": 37, "band_gap_eV": 0.0, "band_gap_with_spin_orbit_eV": 0.0, "magnetic_order": "none"}, "notes_on_the_results": {"notes": ["When HSE06 is made self-consistent with spin–orbit coupling, there is still no gap."]}, "run_times": {"this_property": ["HSE06 single point with band energies (11 atoms, 128 k-points, bands at 3 k-points): 58 s on 16 vCPUs (AMD EPYC).", "HSE06 single point (11 atoms, 128 k-points): 25 s on 16 vCPUs (Intel Xeon).", "r²SCAN+SOC single point with band energies (11 atoms, 192 k-points, with a search for the band edges over many further k-points): 13 s on 16 vCPUs (AMD EPYC).", "HSE06+SOC single point with band energies (11 atoms, 128 k-points, bands at 1 k-point): 2.2 min on 16 vCPUs (AMD EPYC).", "Together these used 61 vCPU-minutes."]}}